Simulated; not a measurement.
{"material": "Ta₂Ni on GaSb(110)", "family": "metallic compounds on III–V and II–VI semiconductors", "design": {"semiconductor": "GaSb", "face": "(110)", "contact": "Ta2Ni"}, "name": "Ta₂Ni on GaSb(110)", "semiconductor": "GaSb", "semiconductor_face": "(110)", "contact": "Ta2Ni", "contact_structure": "relaxed from COD 1524530", "contact_space_group": "I4/mcm", "spin": "none, so any magnetic order is left out", "terminating_element": null, "segregated_element": null, "method": "Periodic cells of alternating semiconductor and contact, each with two interfaces and its own orientation of the contact, which takes the strain. The learned potential PET-MAD chose each cell's endings and arrangement. Our DFT code then relaxed all but the semiconductor's middle in r²SCAN (PAW, 480 eV). A barrier joins r²SCAN's Fermi level to the bulk's HSE06 band edges through the electrostatic potential in that middle, with spin–orbit coupling in the valence edge. It and the interface energy are means of the cell's two interfaces. The interface energy is against the bulk semiconductor and the strained contact, whose strain energy is the learned potential's, at the chemical potentials given, which are in the middle of any range that is left free, and against the pure element for any added atoms. That with no reservoir has each cell at the potentials that favour it least, of those that the two crystals allow. A relaxation has settled once its forces are under 0.12 eV/Å and the next step promises under 0.03 eV, or once they are under 0.35 eV/Å and two steps have gained under 0.03 eV.", "check_against_measurements": {"summary": "This method failed its comparison with measurements on such contacts. Against 47 published barriers of cleanly laid contacts on III–V crystals, nearly all pure metals and two on an antimony-covered face, it was 0.30 eV off (root mean square), and 0.19 eV too low on average. The difference between two contacts on one crystal was 0.22 eV off, which is worse than the 0.17 eV of predicting none, though the difference between two semiconductors under one metal did beat that. These compounds, the ordered alloys and interface energies are unchecked. So these values are this method's, and aren't known to be a real contact's.", "properties": {}}, "notes": ["every interface is clean and at 0 K; the search lets the outer 3 to 4 Å of each crystal mix, which for a reactive metal can take up most or all of the contact, as that may be only 11 Å thick", "the search is short and can miss the lowest arrangement, and the barriers have no image lowering or band bending", "the k-mesh is shifted to leave out the zone's centre, so states at a band's very edge aren't sampled; a negative barrier means that the Fermi level lies in the band, and its size is rough", "VASP supplied the band edges' small steps from the k-mesh to the true extrema, and the spin–orbit shift"], "caution": "Some of these results are doubtful; see the notes after them.", "electron_barrier_eV": 0.38, "hole_barrier_eV": 0.16, "hse06_band_gap_eV": 0.54, "interface_energy_J_per_m2": 0.83, "interface_energy_with_no_reservoir_J_per_m2": 1.05, "values_are": "means over the cells", "cells_without_a_result": 0, "barrier_standard_error_eV": 0.12, "barrier_standard_error_is": "from these cells' scatter", "chemical_potentials_against_the_elements_eV": {"Ga": -0.23, "Sb": -0.23, "Ta": -0.19, "Ni": -0.38}, "cells": [{"contact_face": "(001)", "contact_strains_percent": [5.1, -0.9], "area_angstrom2": 79.8, "formula": "Ga40Ni25Sb38Ta40", "electron_barrier_eV": 0.6, "hole_barrier_eV": -0.06, "interface_energy_J_per_m2": 0.56, "depth_of_the_deepest_atom_whose_bonding_differs_from_the_bulks_angstrom": 4.1, "k_mesh": [4, 2, 1], "largest_force_eV_per_angstrom": 0.059, "relaxation_settled": true, "thickest_mixed_layer_angstrom": 1.7, "contact_atoms": 65, "contact_atoms_over_3.6_angstrom_from_the_semiconductors": 40, "structure_from_the_learned_potential": {"lattice_angstrom": [[0.0, 6.132, 0.0], [-13.008, 0.0, 0.0], [-2.777, 2.557, 39.399]], "species": ["Ni", "Ni", "Ni", "Ni", "Ta", "Ta", "Ta", "Ta", "Ta", "Ta", "Ta", "Ta", "Ni", "Ni", "Ni", "Ni", "Ga", "Ga", "Ga", "Ga", "Ga", "Sb", "Sb", "Sb", "Ni", "Ga", "Sb", "Sb", "Sb", "Sb", "Ga", "Ga", "Sb", "Ga", "Ga", "Ga", "Sb", "Sb", "Ga", "Sb", "Sb", "Sb", "Sb", "Ga", "Ga", "Ga", "Sb", "Sb", "Sb", "Ga", "Ga", "Ga", "Sb", "Sb", "Sb", "Ga", "Ga", "Ga", "Sb", "Sb", "Sb", "Ga", "Ga", "Ga", "Sb", "Sb", "Sb", "Ga", "Ga", "Ga", "Sb", "Sb", "Sb", "Ga", "Ga", "Ga", "Ga", "Sb", "Sb", "Ga", "Ga", "Sb", "Ga", "Sb", "Ga", "Sb", "Sb", "Sb", "Sb", "Sb", "Ga", "Ga", "Ga", "Ga", "Ga", "Ni", "Ni", "Ni", "Ni", "Ta", "Ta", "Ta", "Ta", "Ta", "Ta", "Ta", "Ta", "Ni", "Ni", "Ni", "Ni", "Ta", "Ta", "Ta", "Ta", "Ta", "Ta", "Ta", "Ta", "Ni", "Ni", "Ni", "Ni", "Ta", "Ta", "Ta", "Ta", "Ta", "Ta", "Ta", "Ta", "Ni", "Ni", "Ni", "Ni", "Ta", "Ta", "Ta", "Ta", "Ta", "Ta", "Ta", "Ta"], "cartesian_positions_angstrom": [[-4.006, 4.355, -16.812], [-10.517, 4.354, -16.799], [-7.258, 1.287, -16.806], [-0.762, 1.308, -16.788], [-9.47, 0.304, -15.747], [-6.214, 5.358, -15.75], [-8.296, 3.352, -15.746], [-2.981, 0.3, -15.74], [-11.552, 2.279, -15.731], [-5.055, 2.282, -15.734], [-1.806, 3.384, -15.713], [-12.743, 5.37, -15.702], [-4.009, 4.373, -14.331], [-10.441, 4.33, -14.313], [-0.792, 1.34, -14.28], [-7.232, 1.278, -14.279], [-8.243, 5.179, -13.686], [-3.133, 2.178, -13.666], [-11.393, 0.368, -13.66], [-9.48, 2.198, -13.589], [-4.977, 0.368, -13.564], [-6.203, 3.506, -13.336], [-12.628, 3.494, -13.323], [-1.893, 5.361, -13.235], [-9.359, 0.29, -12.041], [-1.24, 1.744, -11.794], [-6.962, 1.095, -11.631], [-11.685, 0.823, -11.012], [-4.343, 4.744, -10.089], [-8.767, 4.7, -10.074], [-2.229, 3.118, -9.874], [-6.496, 3.188, -9.756], [-12.933, 4.674, -9.635], [-10.847, 3.064, -9.548], [-4.337, 6.033, -7.728], [-8.638, 6.044, -7.691], [-2.197, 1.575, -7.64], [-6.507, 1.53, -7.626], [-0.031, 0.064, -7.501], [-10.786, 1.473, -7.469], [0.0, 4.599, -5.42], [-8.672, 4.599, -5.42], [-4.336, 4.599, -5.42], [-10.84, 3.066, -5.42], [-6.504, 3.066, -5.42], [-2.168, 3.066, -5.42], [-10.84, 1.533, -3.252], [-6.504, 1.533, -3.252], [-2.168, 1.533, -3.252], [-8.672, 0.0, -3.252], [-4.336, 0.0, -3.252], [0.0, 0.0, -3.252], [-8.672, 4.599, -1.084], [-4.336, 4.599, -1.084], [0.0, 4.599, -1.084], [-6.504, 3.066, -1.084], [-2.168, 3.066, -1.084], [-10.84, 3.066, -1.084], [-6.504, 1.533, 1.084], [-2.168, 1.533, 1.084], [-10.84, 1.533, 1.084], [-4.336, 0.0, 1.084], [0.0, 0.0, 1.084], [-8.672, 0.0, 1.084], [-4.336, 4.599, 3.252], [0.0, 4.599, 3.252], [-8.672, 4.599, 3.252], [-2.168, 3.066, 3.252], [-10.84, 3.066, 3.252], [-6.504, 3.066, 3.252], [-2.168, 1.533, 5.42], [-10.84, 1.533, 5.42], [-6.504, 1.533, 5.42], [0.0, 0.0, 5.42], [-8.672, 0.0, 5.42], [-4.336, 0.0, 5.42], [-10.879, 3.224, 7.452], [-0.125, 4.524, 7.512], [-8.602, 4.565, 7.527], [-6.31, 3.185, 7.538], [-2.41, 3.073, 7.583], [-4.326, 4.877, 7.815], [-8.544, 0.25, 9.395], [-10.794, 1.598, 9.487], [-12.874, 0.016, 9.537], [-2.063, 1.481, 9.913], [-6.476, 1.833, 9.914], [-5.67, 4.763, 11.85], [-12.333, 4.745, 11.867], [-8.992, 5.924, 11.99], [-1.358, 2.912, 12.07], [-7.762, 2.909, 12.08], [-4.532, 1.741, 12.114], [-2.587, 6.036, 12.147], [-11.026, 1.783, 12.136], [-3.516, 3.856, 12.897], [-6.734, 0.779, 12.903], [-10.023, 3.841, 12.898], [-0.287, 0.8, 12.917], [-1.351, 4.843, 14.207], [-11.108, 5.94, 14.215], [-8.991, 1.789, 14.223], [-12.289, 2.863, 14.237], [-4.575, 5.955, 14.256], [-7.786, 4.802, 14.27], [-5.731, 2.863, 14.283], [-2.492, 1.793, 14.283], [-10.043, 3.859, 15.342], [-6.785, 0.777, 15.361], [-3.535, 3.875, 15.366], [-0.284, 0.779, 15.364], [-2.498, 5.956, 16.587], [-9.011, 5.95, 16.57], [-4.555, 1.757, 16.598], [-11.066, 1.761, 16.567], [-5.75, 4.818, 16.591], [-12.258, 4.82, 16.567], [-1.305, 2.886, 16.587], [-7.813, 2.874, 16.586], [-3.53, 3.858, 17.778], [-10.039, 3.853, 17.758], [-6.784, 0.784, 17.77], [-0.278, 0.785, 17.772], [-5.754, 2.883, 18.973], [-12.26, 2.882, 18.963], [-7.813, 4.823, 18.964], [-1.307, 4.825, 18.972], [-9.009, 1.753, 18.961], [-2.5, 1.759, 18.978], [-4.557, 5.948, 18.975], [-11.066, 5.942, 18.96], [-6.783, 0.784, 20.17], [-0.283, 0.786, 20.176], [-10.036, 3.85, 20.165], [-3.528, 3.856, 20.183], [-9.006, 5.946, 21.35], [-2.506, 5.959, 21.366], [-11.065, 1.748, 21.345], [-4.558, 1.76, 21.364], [-12.259, 4.813, 21.349], [-5.751, 4.819, 21.353], [-7.81, 2.881, 21.343], [-1.309, 2.878, 21.365]]}, "structure_relaxed_in_r2scan": {"lattice_angstrom": [[0.0, 6.132, 0.0], [-13.008, 0.0, 0.0], [-2.763, 2.574, 39.418]], "species": ["Ni", "Ni", "Ni", "Ni", "Ta", "Ta", "Ta", "Ta", "Ta", "Ta", "Ta", "Ta", "Ni", "Ni", "Ni", "Ni", "Ga", "Ga", "Ga", "Ga", "Ga", "Sb", "Sb", "Sb", "Ni", "Ga", "Sb", "Sb", "Sb", "Sb", "Ga", "Ga", "Sb", "Ga", "Ga", "Ga", "Sb", "Sb", "Ga", "Sb", "Sb", "Sb", "Sb", "Ga", "Ga", "Ga", "Sb", "Sb", "Sb", "Ga", "Ga", "Ga", "Sb", "Sb", "Sb", "Ga", "Ga", "Ga", "Sb", "Sb", "Sb", "Ga", "Ga", "Ga", "Sb", "Sb", "Sb", "Ga", "Ga", "Ga", "Sb", "Sb", "Sb", "Ga", "Ga", "Ga", "Ga", "Sb", "Sb", "Ga", "Ga", "Sb", "Ga", "Sb", "Ga", "Sb", "Sb", "Sb", "Sb", "Sb", "Ga", "Ga", "Ga", "Ga", "Ga", "Ni", "Ni", "Ni", "Ni", "Ta", "Ta", "Ta", "Ta", "Ta", "Ta", "Ta", "Ta", "Ni", "Ni", "Ni", "Ni", "Ta", "Ta", "Ta", "Ta", "Ta", "Ta", "Ta", "Ta", "Ni", "Ni", "Ni", "Ni", "Ta", "Ta", "Ta", "Ta", "Ta", "Ta", "Ta", "Ta", "Ni", "Ni", "Ni", "Ni", "Ta", "Ta", "Ta", "Ta", "Ta", "Ta", "Ta", "Ta"], "cartesian_positions_angstrom": [[-4.011, 4.359, -16.843], [-10.536, 4.349, -16.848], [-7.261, 1.275, -16.831], [-0.774, 1.302, -16.817], [-9.498, 0.296, -15.775], [-6.22, 5.332, -15.792], [-8.296, 3.347, -15.76], [-2.981, 0.317, -15.76], [-11.558, 2.264, -15.763], [-5.042, 2.274, -15.777], [-1.803, 3.4, -15.743], [-12.751, 5.368, -15.719], [-4.023, 4.366, -14.369], [-10.453, 4.317, -14.381], [-0.792, 1.327, -14.287], [-7.253, 1.274, -14.303], [-8.311, 5.196, -13.657], [-3.115, 2.202, -13.65], [-11.397, 0.341, -13.646], [-9.481, 2.197, -13.59], [-4.998, 0.384, -13.61], [-6.237, 3.508, -13.383], [-12.614, 3.483, -13.361], [-1.915, 5.33, -13.247], [-9.345, 0.33, -11.988], [-1.222, 1.725, -11.795], [-6.916, 1.067, -11.616], [-11.697, 0.826, -10.992], [-4.335, 4.745, -10.078], [-8.787, 4.692, -10.07], [-2.23, 3.102, -9.878], [-6.501, 3.193, -9.768], [-12.925, 4.665, -9.631], [-10.852, 3.04, -9.541], [-4.33, 6.029, -7.714], [-8.622, 6.041, -7.684], [-2.19, 1.569, -7.639], [-6.494, 1.536, -7.63], [-0.013, 0.065, -7.491], [-10.768, 1.47, -7.451], [0.0, 4.599, -5.42], [-8.672, 4.599, -5.42], [-4.336, 4.599, -5.42], [-10.84, 3.066, -5.42], [-6.504, 3.066, -5.42], [-2.168, 3.066, -5.42], [-10.84, 1.533, -3.252], [-6.504, 1.533, -3.252], [-2.168, 1.533, -3.252], [-8.672, 0.0, -3.252], [-4.336, 0.0, -3.252], [0.0, 0.0, -3.252], [-8.672, 4.599, -1.084], [-4.336, 4.599, -1.084], [0.0, 4.599, -1.084], [-6.504, 3.066, -1.084], [-2.168, 3.066, -1.084], [-10.84, 3.066, -1.084], [-6.504, 1.533, 1.084], [-2.168, 1.533, 1.084], [-10.84, 1.533, 1.084], [-4.336, 0.0, 1.084], [0.0, 0.0, 1.084], [-8.672, 0.0, 1.084], [-4.336, 4.599, 3.252], [0.0, 4.599, 3.252], [-8.672, 4.599, 3.252], [-2.168, 3.066, 3.252], [-10.84, 3.066, 3.252], [-6.504, 3.066, 3.252], [-2.168, 1.533, 5.42], [-10.84, 1.533, 5.42], [-6.504, 1.533, 5.42], [0.0, 0.0, 5.42], [-8.672, 0.0, 5.42], [-4.336, 0.0, 5.42], [-10.874, 3.218, 7.445], [-0.138, 4.477, 7.472], [-8.6, 4.552, 7.531], [-6.309, 3.186, 7.53], [-2.426, 3.06, 7.576], [-4.328, 4.893, 7.819], [-8.545, 0.252, 9.383], [-10.827, 1.562, 9.459], [-12.896, -0.018, 9.453], [-2.04, 1.482, 9.894], [-6.516, 1.86, 9.921], [-5.663, 4.765, 11.88], [-12.352, 4.771, 11.874], [-8.99, 5.929, 12.005], [-1.381, 2.88, 12.066], [-7.836, 2.911, 12.066], [-4.542, 1.759, 12.114], [-2.584, 6.024, 12.129], [-11.081, 1.828, 12.079], [-3.504, 3.853, 12.934], [-6.758, 0.786, 12.925], [-10.047, 3.857, 12.935], [-0.285, 0.805, 12.952], [-1.348, 4.842, 14.219], [-11.109, 5.961, 14.236], [-9.001, 1.779, 14.254], [-12.258, 2.881, 14.258], [-4.576, 5.961, 14.287], [-7.778, 4.818, 14.299], [-5.732, 2.885, 14.306], [-2.489, 1.783, 14.303], [-10.043, 3.866, 15.384], [-6.787, 0.796, 15.394], [-3.527, 3.871, 15.405], [-0.29, 0.789, 15.399], [-2.489, 5.959, 16.595], [-9.012, 5.962, 16.587], [-4.541, 1.758, 16.604], [-11.067, 1.75, 16.581], [-5.748, 4.822, 16.6], [-12.24, 4.824, 16.576], [-1.3, 2.901, 16.596], [-7.826, 2.891, 16.592], [-3.523, 3.86, 17.793], [-10.034, 3.854, 17.783], [-6.78, 0.795, 17.781], [-0.271, 0.788, 17.786], [-5.752, 2.891, 18.976], [-12.256, 2.885, 18.968], [-7.812, 4.834, 18.966], [-1.296, 4.828, 18.97], [-9.012, 1.756, 18.968], [-2.498, 1.761, 18.984], [-4.546, 5.967, 18.979], [-11.053, 5.952, 18.969], [-6.778, 0.792, 20.173], [-0.275, 0.792, 20.177], [-10.032, 3.854, 20.183], [-3.528, 3.862, 20.188], [-8.999, 5.961, 21.36], [-2.498, 5.962, 21.359], [-11.075, 1.746, 21.362], [-4.555, 1.763, 21.365], [-12.271, 4.825, 21.349], [-5.735, 4.837, 21.352], [-7.789, 2.897, 21.339], [-1.314, 2.889, 21.364]]}}, {"contact_face": "(110)", "contact_strains_percent": [1.3, -0.9], "area_angstrom2": 106.4, "formula": "Ga48Ni43Sb48Ta70", "electron_barrier_eV": 0.21, "hole_barrier_eV": 0.32, "interface_energy_J_per_m2": 0.97, "k_mesh": [4, 2, 1], "largest_force_eV_per_angstrom": 0.047, "relaxation_settled": true, "thickest_mixed_layer_angstrom": 1.8, "contact_atoms": 113, "contact_atoms_over_3.6_angstrom_from_the_semiconductors": 68, "structure_from_the_learned_potential": {"lattice_angstrom": [[-8.672, 0.0, 0.0], [-4.336, -12.264, 0.0], [-1.452, 5.214, 41.002]], "species": ["Ta", "Ta", "Ta", "Ta", "Ta", "Ta", "Ta", "Ta", "Ta", "Ta", "Ta", "Ta", "Ta", "Ta", "Ta", "Ni", "Ni", "Ni", "Ni", "Ni", "Ni", "Ni", "Ni", "Ni", "Ni", "Ta", "Ta", "Ta", "Ta", "Ta", "Ga", "Ga", "Ga", "Ga", "Ni", "Ni", "Sb", "Sb", "Sb", "Sb", "Sb", "Sb", "Ga", "Ga", "Sb", "Sb", "Ga", "Ga", "Sb", "Sb", "Ga", "Ga", "Ga", "Ga", "Sb", "Sb", "Sb", "Sb", "Sb", "Sb", "Ga", "Ga", "Ga", "Ga", "Sb", "Sb", "Sb", "Sb", "Ga", "Ga", "Ga", "Ga", "Sb", "Sb", "Sb", "Sb", "Ga", "Ga", "Ga", "Ga", "Sb", "Sb", "Sb", "Sb", "Ga", "Ga", "Ga", "Ga", "Sb", "Sb", "Sb", "Sb", "Ga", "Ga", "Ga", "Ga", "Sb", "Sb", "Sb", "Sb", "Ga", "Ga", "Ga", "Ga", "Sb", "Sb", "Ga", "Sb", "Ga", "Ga", "Sb", "Ga", "Ga", "Ga", "Sb", "Ga", "Sb", "Sb", "Ga", "Sb", "Sb", "Sb", "Sb", "Sb", "Ta", "Ni", "Ga", "Ga", "Ga", "Ta", "Ta", "Ta", "Ta", "Ga", "Ni", "Ni", "Ni", "Ni", "Ni", "Ni", "Ni", "Ni", "Ni", "Ni", "Ta", "Ta", "Ta", "Ta", "Ta", "Ta", "Ta", "Ta", "Ta", "Ta", "Ta", "Ta", "Ta", "Ta", "Ta", "Ta", "Ta", "Ta", "Ta", "Ta", "Ni", "Ni", "Ni", "Ni", "Ni", "Ni", "Ni", "Ni", "Ni", "Ni", "Ta", "Ta", "Ta", "Ta", "Ta", "Ta", "Ta", "Ta", "Ta", "Ta", "Ta", "Ta", "Ta", "Ta", "Ta", "Ta", "Ta", "Ta", "Ta", "Ta", "Ni", "Ni", "Ni", "Ni", "Ni", "Ni", "Ni", "Ni", "Ni", "Ni", "Ta", "Ta", "Ta", "Ta", "Ta"], "cartesian_positions_angstrom": [[-1.695, -2.634, -16.178], [-3.278, -0.177, -16.155], [-6.035, -9.995, -16.149], [-3.252, -5.112, -16.151], [-7.601, -7.539, -16.144], [-6.034, -5.095, -16.133], [-7.588, -2.639, -16.122], [-10.377, -7.572, -16.099], [-6.05, -0.192, -16.098], [-11.92, -10.002, -16.09], [-4.639, -2.625, -14.84], [-8.977, -5.11, -14.825], [-4.636, -7.543, -14.824], [-0.302, -0.193, -14.812], [-8.991, -10.008, -14.746], [-2.48, -1.412, -14.032], [-2.484, -3.847, -14.028], [-6.842, -8.728, -13.991], [-6.851, -11.21, -13.971], [-6.84, -6.33, -13.927], [-6.891, -3.889, -13.91], [-2.376, -6.324, -13.89], [-11.185, -11.261, -13.848], [-6.816, -1.444, -13.845], [-11.096, -8.787, -13.801], [-4.598, -5.09, -13.345], [-4.719, -9.954, -13.3], [-9.049, -2.662, -13.298], [-8.914, -7.511, -13.084], [-4.617, -0.265, -13.087], [-5.567, -2.753, -12.252], [-3.591, -7.475, -12.236], [-7.808, -0.295, -12.049], [-7.48, -9.855, -12.034], [-5.895, -7.669, -12.021], [-3.154, -2.569, -11.989], [-1.859, -0.158, -11.856], [-10.206, -10.177, -11.815], [-1.812, -4.892, -11.799], [-6.985, -5.145, -11.603], [-4.47, -1.398, -10.038], [-8.832, -7.502, -9.865], [-2.114, -2.943, -9.826], [-6.77, -9.171, -9.785], [-4.486, -7.744, -9.712], [-8.454, -1.557, -9.703], [-6.438, -3.192, -9.625], [-10.887, -9.099, -9.452], [-6.484, -10.715, -7.646], [-2.183, -4.513, -7.643], [-8.729, -6.101, -7.611], [-4.264, -0.02, -7.611], [-4.302, -6.108, -7.589], [-13.0, -12.252, -7.564], [-10.805, -10.812, -7.501], [-6.496, -4.674, -7.497], [-8.672, -7.665, -5.42], [-4.336, -7.665, -5.42], [-4.336, -1.533, -5.42], [-8.672, -1.533, -5.42], [-6.504, -3.066, -5.42], [-2.168, -3.066, -5.42], [-6.504, -9.198, -5.42], [-10.84, -9.198, -5.42], [-6.504, -4.599, -3.252], [-2.168, -4.599, -3.252], [-6.504, -10.731, -3.252], [-10.84, -10.731, -3.252], [-4.336, 0.0, -3.252], [0.0, 0.0, -3.252], [-4.336, -6.132, -3.252], [-8.672, -6.132, -3.252], [-4.336, -1.533, -1.084], [-8.672, -1.533, -1.084], [-4.336, -7.665, -1.084], [-8.672, -7.665, -1.084], [-6.504, -9.198, -1.084], [-10.84, -9.198, -1.084], [-2.168, -3.066, -1.084], [-6.504, -3.066, -1.084], [-6.504, -10.731, 1.084], [-10.84, -10.731, 1.084], [-2.168, -4.599, 1.084], [-6.504, -4.599, 1.084], [-4.336, -6.132, 1.084], [-8.672, -6.132, 1.084], [0.0, 0.0, 1.084], [-4.336, 0.0, 1.084], [-4.336, -7.665, 3.252], [-8.672, -7.665, 3.252], [-8.672, -1.533, 3.252], [-4.336, -1.533, 3.252], [-2.168, -3.066, 3.252], [-6.504, -3.066, 3.252], [-10.84, -9.198, 3.252], [-6.504, -9.198, 3.252], [-2.168, -4.599, 5.42], [-6.504, -4.599, 5.42], [-10.84, -10.731, 5.42], [-6.504, -10.731, 5.42], [0.0, 0.0, 5.42], [-4.336, 0.0, 5.42], [-8.672, -6.132, 5.42], [-4.336, -6.132, 5.42], [-8.647, -7.778, 7.477], [-4.376, -7.74, 7.539], [-2.207, -2.982, 7.558], [-8.67, -1.535, 7.58], [-10.862, -9.209, 7.585], [-6.491, -3.064, 7.629], [-4.356, -1.449, 7.664], [-6.508, -9.316, 7.674], [-8.484, -6.139, 9.448], [-4.352, -6.136, 9.602], [-2.094, -4.676, 9.639], [-12.942, -12.232, 9.694], [-10.814, -10.694, 9.788], [-6.425, -4.502, 9.889], [-8.647, -12.214, 9.92], [-6.408, -10.625, 10.161], [-7.824, -2.007, 11.625], [-8.237, -7.707, 11.662], [-4.406, -2.164, 11.702], [-4.599, -7.554, 11.822], [-8.755, -4.732, 11.839], [-7.474, -12.181, 12.05], [-11.042, -9.629, 12.25], [-5.114, -12.166, 12.254], [-2.662, -4.759, 12.311], [-6.208, -9.716, 13.01], [-10.392, -12.183, 13.276], [-1.761, -2.303, 13.287], [-10.458, -7.194, 13.397], [-6.1, -4.796, 13.7], [-4.021, -6.028, 13.832], [-8.171, -6.03, 13.867], [-3.909, -10.901, 13.876], [-4.011, -3.552, 13.876], [-8.162, -3.533, 13.917], [-8.31, -10.903, 13.951], [-3.936, -8.524, 13.983], [-8.211, -1.09, 13.992], [-8.253, -8.507, 14.01], [-3.948, -1.096, 14.017], [-6.13, -12.102, 14.811], [-6.093, -7.326, 14.814], [-1.713, -4.75, 14.826], [-6.078, -2.289, 14.876], [-10.426, -9.722, 14.906], [-3.15, -2.342, 16.152], [-11.83, -12.136, 16.165], [-4.719, -9.709, 16.157], [-9.053, -2.328, 16.157], [-3.16, -7.231, 16.158], [-9.056, -7.234, 16.164], [-7.494, -9.697, 16.173], [-9.046, -12.139, 16.181], [-7.523, -4.795, 16.175], [-4.686, -4.794, 16.177], [-6.097, -12.144, 17.555], [-10.438, -9.693, 17.61], [-6.095, -7.25, 17.546], [-1.758, -4.784, 17.561], [-6.093, -2.326, 17.584], [-3.926, -1.109, 18.341], [-3.936, -10.92, 18.347], [-8.264, -8.461, 18.343], [-3.933, -6.012, 18.338], [-8.264, -3.56, 18.339], [-8.264, -10.92, 18.354], [-3.936, -8.463, 18.337], [-8.263, -6.012, 18.34], [-3.928, -3.563, 18.34], [-8.269, -1.108, 18.338], [-10.435, -12.151, 19.137], [-6.095, -9.69, 19.126], [-10.436, -7.233, 19.125], [-6.095, -4.792, 19.128], [-1.761, -2.334, 19.119], [-4.717, -2.339, 20.519], [-4.719, -12.148, 20.514], [-9.054, -9.69, 20.514], [-4.718, -7.237, 20.517], [-9.055, -4.786, 20.513], [-7.478, -12.151, 20.514], [-11.818, -9.69, 20.516], [-7.476, -7.236, 20.516], [-3.144, -4.789, 20.516], [-7.478, -2.336, 20.517], [-1.762, -2.341, 21.907], [-10.434, -12.149, 21.911], [-6.091, -9.69, 21.906], [-10.441, -7.228, 21.907], [-6.091, -4.786, 21.91], [-3.926, -3.566, 22.698], [-8.267, -1.108, 22.684], [-8.266, -10.922, 22.677], [-3.93, -8.461, 22.69], [-8.27, -6.007, 22.686], [-3.923, -1.115, 22.688], [-3.931, -10.919, 22.686], [-8.269, -8.46, 22.676], [-3.929, -6.01, 22.703], [-8.271, -3.561, 22.687], [-6.087, -2.339, 23.459], [-6.094, -12.148, 23.46], [-10.442, -9.691, 23.445], [-6.089, -7.235, 23.462], [-1.772, -4.788, 23.498]]}, "structure_relaxed_in_r2scan": {"lattice_angstrom": [[-8.672, 0.0, 0.0], [-4.336, -12.264, 0.0], [-1.445, 5.217, 41.044]], "species": ["Ta", "Ta", "Ta", "Ta", "Ta", "Ta", "Ta", "Ta", "Ta", "Ta", "Ta", "Ta", "Ta", "Ta", "Ta", "Ni", "Ni", "Ni", "Ni", "Ni", "Ni", "Ni", "Ni", "Ni", "Ni", "Ta", "Ta", "Ta", "Ta", "Ta", "Ga", "Ga", "Ga", "Ga", "Ni", "Ni", "Sb", "Sb", "Sb", "Sb", "Sb", "Sb", "Ga", "Ga", "Sb", "Sb", "Ga", "Ga", "Sb", "Sb", "Ga", "Ga", "Ga", "Ga", "Sb", "Sb", "Sb", "Sb", "Sb", "Sb", "Ga", "Ga", "Ga", "Ga", "Sb", "Sb", "Sb", "Sb", "Ga", "Ga", "Ga", "Ga", "Sb", "Sb", "Sb", "Sb", "Ga", "Ga", "Ga", "Ga", "Sb", "Sb", "Sb", "Sb", "Ga", "Ga", "Ga", "Ga", "Sb", "Sb", "Sb", "Sb", "Ga", "Ga", "Ga", "Ga", "Sb", "Sb", "Sb", "Sb", "Ga", "Ga", "Ga", "Ga", "Sb", "Sb", "Ga", "Sb", "Ga", "Ga", "Sb", "Ga", "Ga", "Ga", "Sb", "Ga", "Sb", "Sb", "Ga", "Sb", "Sb", "Sb", "Sb", "Sb", "Ta", "Ni", "Ga", "Ga", "Ga", "Ta", "Ta", "Ta", "Ta", "Ga", "Ni", "Ni", "Ni", "Ni", "Ni", "Ni", "Ni", "Ni", "Ni", "Ni", "Ta", "Ta", "Ta", "Ta", "Ta", "Ta", "Ta", "Ta", "Ta", "Ta", "Ta", "Ta", "Ta", "Ta", "Ta", "Ta", "Ta", "Ta", "Ta", "Ta", "Ni", "Ni", "Ni", "Ni", "Ni", "Ni", "Ni", "Ni", "Ni", "Ni", "Ta", "Ta", "Ta", "Ta", "Ta", "Ta", "Ta", "Ta", "Ta", "Ta", "Ta", "Ta", "Ta", "Ta", "Ta", "Ta", "Ta", "Ta", "Ta", "Ta", "Ni", "Ni", "Ni", "Ni", "Ni", "Ni", "Ni", "Ni", "Ni", "Ni", "Ta", "Ta", "Ta", "Ta", "Ta"], "cartesian_positions_angstrom": [[-1.682, -2.626, -16.178], [-3.26, -0.184, -16.142], [-6.025, -10.0, -16.149], [-3.254, -5.105, -16.179], [-7.612, -7.551, -16.152], [-6.024, -5.09, -16.154], [-7.601, -2.643, -16.14], [-10.367, -7.573, -16.103], [-6.039, -0.2, -16.083], [-11.916, -10.012, -16.078], [-4.635, -2.653, -14.8], [-8.983, -5.132, -14.809], [-4.645, -7.539, -14.81], [-0.306, -0.206, -14.772], [-9.007, -10.002, -14.721], [-2.48, -1.424, -14.0], [-2.476, -3.871, -14.051], [-6.833, -8.731, -14.0], [-6.864, -11.207, -13.976], [-6.839, -6.334, -13.972], [-6.901, -3.898, -13.954], [-2.396, -6.329, -13.938], [-11.182, -11.266, -13.846], [-6.818, -1.448, -13.875], [-11.105, -8.787, -13.797], [-4.609, -5.09, -13.336], [-4.72, -9.958, -13.324], [-9.057, -2.692, -13.321], [-8.909, -7.517, -13.066], [-4.611, -0.288, -13.065], [-5.656, -2.773, -12.245], [-3.574, -7.454, -12.218], [-7.773, -0.316, -12.04], [-7.45, -9.829, -12.019], [-5.883, -7.572, -12.059], [-3.251, -2.653, -12.018], [-1.856, -0.145, -11.87], [-10.159, -10.167, -11.824], [-1.951, -4.938, -11.768], [-7.056, -5.153, -11.638], [-4.488, -1.344, -10.079], [-8.825, -7.478, -9.851], [-2.112, -2.866, -9.852], [-6.803, -9.2, -9.752], [-4.488, -7.796, -9.717], [-8.427, -1.527, -9.684], [-6.425, -3.211, -9.642], [-10.858, -9.105, -9.44], [-6.483, -10.726, -7.605], [-2.191, -4.479, -7.665], [-8.738, -6.072, -7.607], [-4.247, -0.049, -7.613], [-4.286, -6.125, -7.614], [-12.992, -12.245, -7.549], [-10.785, -10.824, -7.494], [-6.481, -4.676, -7.5], [-8.672, -7.665, -5.42], [-4.336, -7.665, -5.42], [-4.336, -1.533, -5.42], [-8.672, -1.533, -5.42], [-6.504, -3.066, -5.42], [-2.168, -3.066, -5.42], [-6.504, -9.198, -5.42], [-10.84, -9.198, -5.42], [-6.504, -4.599, -3.252], [-2.168, -4.599, -3.252], [-6.504, -10.731, -3.252], [-10.84, -10.731, -3.252], [-4.336, 0.0, -3.252], [0.0, 0.0, -3.252], [-4.336, -6.132, -3.252], [-8.672, -6.132, -3.252], [-4.336, -1.533, -1.084], [-8.672, -1.533, -1.084], [-4.336, -7.665, -1.084], [-8.672, -7.665, -1.084], [-6.504, -9.198, -1.084], [-10.84, -9.198, -1.084], [-2.168, -3.066, -1.084], [-6.504, -3.066, -1.084], [-6.504, -10.731, 1.084], [-10.84, -10.731, 1.084], [-2.168, -4.599, 1.084], [-6.504, -4.599, 1.084], [-4.336, -6.132, 1.084], [-8.672, -6.132, 1.084], [0.0, 0.0, 1.084], [-4.336, 0.0, 1.084], [-4.336, -7.665, 3.252], [-8.672, -7.665, 3.252], [-8.672, -1.533, 3.252], [-4.336, -1.533, 3.252], [-2.168, -3.066, 3.252], [-6.504, -3.066, 3.252], [-10.84, -9.198, 3.252], [-6.504, -9.198, 3.252], [-2.168, -4.599, 5.42], [-6.504, -4.599, 5.42], [-10.84, -10.731, 5.42], [-6.504, -10.731, 5.42], [0.0, 0.0, 5.42], [-4.336, 0.0, 5.42], [-8.672, -6.132, 5.42], [-4.336, -6.132, 5.42], [-8.672, -7.768, 7.469], [-4.39, -7.759, 7.512], [-2.214, -2.991, 7.577], [-8.668, -1.537, 7.579], [-10.87, -9.217, 7.596], [-6.485, -3.058, 7.626], [-4.354, -1.434, 7.674], [-6.54, -9.321, 7.671], [-8.459, -6.131, 9.437], [-4.395, -6.179, 9.582], [-2.126, -4.731, 9.636], [-12.916, -12.215, 9.687], [-10.772, -10.67, 9.813], [-6.424, -4.489, 9.875], [-8.576, -12.183, 9.934], [-6.362, -10.571, 10.136], [-7.86, -2.029, 11.6], [-8.247, -7.664, 11.671], [-4.39, -2.091, 11.704], [-4.618, -7.53, 11.843], [-8.772, -4.744, 11.852], [-7.382, -12.143, 12.08], [-11.129, -9.629, 12.243], [-5.028, -12.16, 12.227], [-2.714, -4.786, 12.275], [-6.208, -9.736, 12.997], [-10.387, -12.166, 13.313], [-1.765, -2.296, 13.233], [-10.457, -7.215, 13.394], [-6.1, -4.796, 13.646], [-4.025, -6.034, 13.851], [-8.171, -6.027, 13.89], [-3.926, -10.908, 13.884], [-3.989, -3.546, 13.87], [-8.167, -3.54, 13.919], [-8.299, -10.904, 13.957], [-3.924, -8.548, 13.99], [-8.212, -1.111, 13.997], [-8.235, -8.499, 14.017], [-3.938, -1.094, 14.018], [-6.135, -12.125, 14.769], [-6.087, -7.336, 14.755], [-1.692, -4.748, 14.776], [-6.083, -2.301, 14.828], [-10.402, -9.733, 14.872], [-3.155, -2.339, 16.132], [-11.823, -12.137, 16.157], [-4.715, -9.719, 16.14], [-9.054, -2.335, 16.155], [-3.168, -7.226, 16.122], [-9.064, -7.22, 16.158], [-7.496, -9.698, 16.164], [-9.064, -12.142, 16.186], [-7.484, -4.788, 16.185], [-4.685, -4.787, 16.151], [-6.101, -12.135, 17.543], [-10.45, -9.703, 17.598], [-6.092, -7.235, 17.501], [-1.768, -4.784, 17.54], [-6.095, -2.335, 17.558], [-3.923, -1.112, 18.346], [-3.942, -10.923, 18.351], [-8.264, -8.459, 18.337], [-3.932, -6.014, 18.339], [-8.272, -3.561, 18.346], [-8.265, -10.918, 18.356], [-3.935, -8.458, 18.331], [-8.269, -6.014, 18.342], [-3.93, -3.561, 18.342], [-8.274, -1.114, 18.34], [-10.439, -12.159, 19.15], [-6.092, -9.676, 19.126], [-10.436, -7.234, 19.137], [-6.097, -4.792, 19.123], [-1.763, -2.334, 19.134], [-4.706, -2.342, 20.541], [-4.71, -12.152, 20.531], [-9.051, -9.682, 20.523], [-4.704, -7.237, 20.536], [-9.048, -4.789, 20.537], [-7.482, -12.146, 20.529], [-11.823, -9.688, 20.53], [-7.477, -7.233, 20.522], [-3.148, -4.788, 20.532], [-7.484, -2.344, 20.533], [-1.761, -2.348, 21.932], [-10.43, -12.145, 21.926], [-6.093, -9.679, 21.917], [-10.436, -7.225, 21.934], [-6.086, -4.792, 21.92], [-3.926, -3.568, 22.731], [-8.261, -1.109, 22.715], [-8.261, -10.914, 22.703], [-3.925, -8.459, 22.725], [-8.264, -6.008, 22.72], [-3.918, -1.115, 22.714], [-3.929, -10.917, 22.71], [-8.265, -8.455, 22.704], [-3.925, -6.011, 22.739], [-8.264, -3.565, 22.72], [-6.09, -2.341, 23.493], [-6.093, -12.147, 23.491], [-10.436, -9.679, 23.495], [-6.088, -7.231, 23.516], [-1.774, -4.786, 23.55]]}}, {"contact_face": "(110)", "contact_strains_percent": [3.0, -2.5], "area_angstrom2": 106.4, "formula": "Ga49Ni41Sb49Ta67", "electron_barrier_eV": 0.33, "hole_barrier_eV": 0.21, "interface_energy_J_per_m2": 0.95, "rough_electron_barriers_at_the_semiconductors_upper_and_lower_faces_from_the_field_in_its_middle_eV": [0.22, 0.44], "k_mesh": [4, 2, 1], "largest_force_eV_per_angstrom": 0.057, "relaxation_settled": true, "thickest_mixed_layer_angstrom": 1.8, "contact_atoms": 108, "contact_atoms_over_3.6_angstrom_from_the_semiconductors": 65, "structure_from_the_learned_potential": {"lattice_angstrom": [[-8.672, 0.0, 0.0], [-4.336, -12.264, 0.0], [-2.573, -5.271, 41.134]], "species": ["Ta", "Ta", "Ta", "Ta", "Ta", "Ta", "Ta", "Ta", "Ta", "Ta", "Ta", "Ta", "Ta", "Ta", "Ta", "Ni", "Ni", "Ni", "Ni", "Ni", "Ni", "Ni", "Ni", "Ni", "Ni", "Ga", "Sb", "Ta", "Ta", "Ta", "Ga", "Sb", "Ga", "Sb", "Ga", "Ni", "Sb", "Sb", "Sb", "Sb", "Ga", "Sb", "Sb", "Ga", "Ga", "Ga", "Ga", "Sb", "Ga", "Sb", "Ga", "Ga", "Sb", "Sb", "Sb", "Sb", "Sb", "Sb", "Ga", "Ga", "Ga", "Ga", "Sb", "Sb", "Sb", "Sb", "Ga", "Ga", "Ga", "Ga", "Sb", "Sb", "Sb", "Sb", "Ga", "Ga", "Ga", "Ga", "Sb", "Sb", "Sb", "Sb", "Ga", "Ga", "Ga", "Ga", "Sb", "Sb", "Sb", "Sb", "Ga", "Ga", "Ga", "Ga", "Sb", "Sb", "Sb", "Sb", "Ga", "Ga", "Ga", "Ga", "Sb", "Ga", "Sb", "Ga", "Ga", "Ga", "Sb", "Sb", "Ga", "Sb", "Ga", "Sb", "Ga", "Ga", "Sb", "Sb", "Sb", "Sb", "Sb", "Ga", "Ga", "Sb", "Ga", "Ga", "Ta", "Ta", "Ta", "Ta", "Ga", "Ni", "Ni", "Ni", "Ni", "Ni", "Ni", "Ni", "Ni", "Ni", "Ni", "Ta", "Ta", "Ta", "Ta", "Ta", "Ta", "Ta", "Ta", "Ta", "Ta", "Ta", "Ta", "Ta", "Ta", "Ta", "Ta", "Ta", "Ta", "Ta", "Ta", "Ni", "Ni", "Ni", "Ni", "Ni", "Ni", "Ni", "Ni", "Ni", "Ni", "Ta", "Ta", "Ta", "Ta", "Ta", "Ta", "Ta", "Ta", "Ta", "Ta", "Ta", "Ta", "Ta", "Ta", "Ta", "Ta", "Ta", "Ta", "Ta", "Ta", "Ni", "Ni", "Ni", "Ni", "Ni", "Ni", "Ni", "Ni", "Ni", "Ni", "Ta", "Ta", "Ta", "Ta", "Ta"], "cartesian_positions_angstrom": [[-5.36, -5.182, -16.266], [-8.264, -0.339, -16.243], [-3.905, -2.788, -16.235], [-5.348, -10.072, -16.258], [-8.289, -10.175, -16.248], [-1.014, -2.74, -16.224], [-3.927, -7.719, -16.225], [-9.683, -7.631, -16.209], [-8.284, -5.248, -16.186], [-5.366, -0.282, -16.181], [-6.871, -7.656, -14.99], [-2.473, -0.287, -14.95], [-11.127, -10.126, -14.965], [-6.817, -2.708, -14.894], [-2.395, -5.284, -14.876], [-6.818, -10.081, -14.097], [-4.659, -11.359, -14.012], [-6.842, -5.213, -14.004], [-8.984, -8.894, -14.006], [-4.618, -6.458, -13.986], [-11.128, -7.721, -13.958], [-4.592, -1.477, -13.926], [-8.933, -3.984, -13.901], [-2.424, -2.78, -13.861], [-6.853, -0.333, -13.872], [-8.977, -1.57, -13.72], [-4.643, -3.977, -13.529], [-4.653, -8.909, -13.477], [-8.962, -11.348, -13.41], [-9.022, -6.471, -13.199], [-2.819, -1.065, -12.178], [-6.422, -6.985, -12.205], [-7.333, -3.815, -12.071], [-11.384, -10.677, -12.037], [-3.131, -6.64, -11.988], [-0.456, -0.07, -11.852], [-1.692, -4.305, -11.792], [-6.668, -10.663, -11.706], [-8.833, -7.605, -10.053], [-4.321, -1.549, -9.893], [-6.592, -2.972, -9.852], [-8.689, -1.313, -9.772], [-4.223, -7.65, -9.668], [-10.835, -9.306, -9.649], [-6.582, -9.008, -9.591], [-2.094, -2.932, -9.49], [-8.666, -6.204, -7.708], [-6.541, -4.557, -7.677], [-4.285, -0.071, -7.658], [-6.514, -10.711, -7.559], [-4.353, -6.059, -7.553], [-4.344, -12.221, -7.543], [-2.137, -4.645, -7.52], [-10.79, -10.816, -7.525], [-8.672, -7.665, -5.42], [-4.336, -7.665, -5.42], [-4.336, -1.533, -5.42], [-8.672, -1.533, -5.42], [-6.504, -3.066, -5.42], [-2.168, -3.066, -5.42], [-6.504, -9.198, -5.42], [-10.84, -9.198, -5.42], [-6.504, -4.599, -3.252], [-2.168, -4.599, -3.252], [-6.504, -10.731, -3.252], [-10.84, -10.731, -3.252], [-4.336, 0.0, -3.252], [0.0, 0.0, -3.252], [-4.336, -6.132, -3.252], [-8.672, -6.132, -3.252], [-4.336, -1.533, -1.084], [-8.672, -1.533, -1.084], [-4.336, -7.665, -1.084], [-8.672, -7.665, -1.084], [-6.504, -9.198, -1.084], [-10.84, -9.198, -1.084], [-2.168, -3.066, -1.084], [-6.504, -3.066, -1.084], [-6.504, -10.731, 1.084], [-10.84, -10.731, 1.084], [-2.168, -4.599, 1.084], [-6.504, -4.599, 1.084], [-4.336, -6.132, 1.084], [-8.672, -6.132, 1.084], [0.0, 0.0, 1.084], [-4.336, 0.0, 1.084], [-4.336, -7.665, 3.252], [-8.672, -7.665, 3.252], [-8.672, -1.533, 3.252], [-4.336, -1.533, 3.252], [-2.168, -3.066, 3.252], [-6.504, -3.066, 3.252], [-10.84, -9.198, 3.252], [-6.504, -9.198, 3.252], [-2.168, -4.599, 5.42], [-6.504, -4.599, 5.42], [-10.84, -10.731, 5.42], [-6.504, -10.731, 5.42], [0.0, 0.0, 5.42], [-4.336, 0.0, 5.42], [-8.672, -6.132, 5.42], [-4.336, -6.132, 5.42], [-8.626, -7.727, 7.536], [-2.124, -3.003, 7.539], [-4.337, -1.575, 7.548], [-10.873, -9.136, 7.541], [-6.495, -3.083, 7.618], [-6.472, -9.251, 7.636], [-8.657, -1.467, 7.643], [-4.366, -7.643, 7.647], [-8.481, -6.007, 9.498], [-2.096, -4.702, 9.544], [-4.502, -0.027, 9.642], [-10.911, -10.675, 9.704], [-4.495, -12.144, 9.837], [-4.289, -6.169, 9.907], [-6.42, -4.437, 9.914], [-6.846, -10.616, 10.001], [-4.464, -8.636, 11.683], [-8.77, -1.861, 11.791], [-8.732, -7.155, 11.877], [-10.173, -9.4, 11.967], [-1.601, -4.09, 12.038], [-5.163, -1.1, 12.128], [-5.5, -11.354, 12.303], [-4.933, -5.058, 12.316], [-7.172, -9.265, 13.145], [-2.848, -6.796, 13.308], [-11.554, -11.695, 13.379], [-2.824, -1.9, 13.463], [-7.188, -4.368, 13.771], [-9.365, -5.544, 13.795], [-7.201, -1.926, 13.844], [-5.046, -3.121, 13.865], [-9.355, -10.508, 13.901], [-7.193, -6.789, 13.912], [-2.934, -4.37, 13.917], [-11.594, -9.26, 13.929], [-7.238, -11.707, 13.948], [-5.075, -7.971, 13.984], [-0.685, -0.687, 14.008], [-9.354, -8.081, 14.814], [-9.369, -3.158, 14.86], [-5.097, -10.443, 14.888], [-5.021, -5.59, 14.943], [-5.049, -0.654, 14.969], [-2.156, -5.625, 16.146], [-10.849, -10.516, 16.154], [-6.524, -8.066, 16.157], [-7.903, -0.635, 16.17], [-7.932, -10.44, 16.171], [-3.585, -7.982, 16.169], [-3.586, -3.086, 16.186], [-2.177, -0.715, 16.196], [-6.498, -3.137, 16.212], [-7.938, -5.556, 16.206], [-5.046, -10.478, 17.59], [-5.04, -0.667, 17.652], [-5.034, -5.585, 17.626], [-9.383, -3.13, 17.579], [-9.38, -8.038, 17.554], [-11.547, -9.257, 18.35], [-7.209, -11.705, 18.368], [-2.87, -4.363, 18.357], [-7.216, -1.9, 18.37], [-7.218, -6.811, 18.36], [-5.046, -8.036, 18.369], [-9.384, -10.476, 18.372], [-5.043, -3.131, 18.382], [-0.703, -0.673, 18.363], [-9.382, -5.589, 18.368], [-2.865, -6.816, 19.149], [-7.216, -9.255, 19.153], [-2.864, -1.907, 19.147], [-11.554, -11.703, 19.152], [-7.216, -4.356, 19.153], [-5.751, -6.761, 20.551], [-10.085, -9.202, 20.548], [-5.748, -1.848, 20.543], [-5.743, -11.658, 20.544], [-10.081, -4.308, 20.542], [-4.341, -9.309, 20.548], [-8.68, -11.755, 20.55], [-4.343, -4.412, 20.545], [-8.688, -1.952, 20.543], [-8.681, -6.862, 20.546], [-7.209, -9.258, 21.949], [-11.555, -11.705, 21.941], [-7.214, -4.362, 21.941], [-2.87, -1.9, 21.932], [-2.869, -6.815, 21.947], [-5.042, -8.041, 22.725], [-9.385, -10.482, 22.722], [-5.047, -3.134, 22.706], [-0.706, -0.669, 22.717], [-9.379, -5.589, 22.721], [-7.214, -6.813, 22.742], [-11.549, -9.262, 22.742], [-7.216, -1.901, 22.714], [-7.205, -11.709, 22.727], [-2.877, -4.362, 22.719], [-5.052, -5.584, 23.496], [-9.377, -8.033, 23.525], [-5.048, -0.675, 23.455], [-5.03, -10.493, 23.536], [-9.378, -3.13, 23.465]]}, "structure_relaxed_in_r2scan": {"lattice_angstrom": [[-8.672, 0.0, 0.0], [-4.336, -12.264, 0.0], [-2.591, -5.274, 41.175]], "species": ["Ta", "Ta", "Ta", "Ta", "Ta", "Ta", "Ta", "Ta", "Ta", "Ta", "Ta", "Ta", "Ta", "Ta", "Ta", "Ni", "Ni", "Ni", "Ni", "Ni", "Ni", "Ni", "Ni", "Ni", "Ni", "Ga", "Sb", "Ta", "Ta", "Ta", "Ga", "Sb", "Ga", "Sb", "Ga", "Ni", "Sb", "Sb", "Sb", "Sb", "Ga", "Sb", "Sb", "Ga", "Ga", "Ga", "Ga", "Sb", "Ga", "Sb", "Ga", "Ga", "Sb", "Sb", "Sb", "Sb", "Sb", "Sb", "Ga", "Ga", "Ga", "Ga", "Sb", "Sb", "Sb", "Sb", "Ga", "Ga", "Ga", "Ga", "Sb", "Sb", "Sb", "Sb", "Ga", "Ga", "Ga", "Ga", "Sb", "Sb", "Sb", "Sb", "Ga", "Ga", "Ga", "Ga", "Sb", "Sb", "Sb", "Sb", "Ga", "Ga", "Ga", "Ga", "Sb", "Sb", "Sb", "Sb", "Ga", "Ga", "Ga", "Ga", "Sb", "Ga", "Sb", "Ga", "Ga", "Ga", "Sb", "Sb", "Ga", "Sb", "Ga", "Sb", "Ga", "Ga", "Sb", "Sb", "Sb", "Sb", "Sb", "Ga", "Ga", "Sb", "Ga", "Ga", "Ta", "Ta", "Ta", "Ta", "Ga", "Ni", "Ni", "Ni", "Ni", "Ni", "Ni", "Ni", "Ni", "Ni", "Ni", "Ta", "Ta", "Ta", "Ta", "Ta", "Ta", "Ta", "Ta", "Ta", "Ta", "Ta", "Ta", "Ta", "Ta", "Ta", "Ta", "Ta", "Ta", "Ta", "Ta", "Ni", "Ni", "Ni", "Ni", "Ni", "Ni", "Ni", "Ni", "Ni", "Ni", "Ta", "Ta", "Ta", "Ta", "Ta", "Ta", "Ta", "Ta", "Ta", "Ta", "Ta", "Ta", "Ta", "Ta", "Ta", "Ta", "Ta", "Ta", "Ta", "Ta", "Ni", "Ni", "Ni", "Ni", "Ni", "Ni", "Ni", "Ni", "Ni", "Ni", "Ta", "Ta", "Ta", "Ta", "Ta"], "cartesian_positions_angstrom": [[-5.349, -5.188, -16.251], [-8.248, -0.338, -16.222], [-3.907, -2.786, -16.218], [-5.315, -10.077, -16.257], [-8.271, -10.191, -16.269], [-0.996, -2.739, -16.203], [-3.956, -7.708, -16.218], [-9.691, -7.644, -16.192], [-8.294, -5.26, -16.176], [-5.331, -0.286, -16.162], [-6.846, -7.651, -14.942], [-2.474, -0.307, -14.905], [-11.138, -10.11, -14.935], [-6.828, -2.678, -14.868], [-2.375, -5.276, -14.845], [-6.81, -10.107, -14.127], [-4.661, -11.364, -14.02], [-6.855, -5.184, -14.034], [-8.964, -8.894, -14.04], [-4.584, -6.455, -13.98], [-11.142, -7.74, -13.964], [-4.612, -1.496, -13.923], [-8.926, -3.968, -13.894], [-2.406, -2.781, -13.86], [-6.857, -0.318, -13.88], [-8.967, -1.566, -13.661], [-4.64, -3.973, -13.565], [-4.693, -8.914, -13.439], [-8.975, -11.359, -13.446], [-9.028, -6.479, -13.254], [-2.846, -1.04, -12.17], [-6.411, -6.902, -12.194], [-7.329, -3.908, -12.063], [-11.444, -10.688, -12.031], [-3.107, -6.634, -11.981], [-0.513, -0.015, -11.845], [-1.71, -4.277, -11.808], [-6.76, -10.615, -11.702], [-8.825, -7.604, -10.072], [-4.322, -1.581, -9.881], [-6.621, -3.005, -9.898], [-8.692, -1.295, -9.783], [-4.152, -7.648, -9.661], [-10.793, -9.35, -9.664], [-6.523, -8.968, -9.594], [-2.078, -2.922, -9.457], [-8.661, -6.229, -7.703], [-6.555, -4.551, -7.683], [-4.279, -0.075, -7.66], [-6.518, -10.699, -7.565], [-4.355, -6.05, -7.548], [-4.354, -12.218, -7.543], [-2.121, -4.656, -7.511], [-10.789, -10.827, -7.518], [-8.672, -7.665, -5.42], [-4.336, -7.665, -5.42], [-4.336, -1.533, -5.42], [-8.672, -1.533, -5.42], [-6.504, -3.066, -5.42], [-2.168, -3.066, -5.42], [-6.504, -9.198, -5.42], [-10.84, -9.198, -5.42], [-6.504, -4.599, -3.252], [-2.168, -4.599, -3.252], [-6.504, -10.731, -3.252], [-10.84, -10.731, -3.252], [-4.336, 0.0, -3.252], [0.0, 0.0, -3.252], [-4.336, -6.132, -3.252], [-8.672, -6.132, -3.252], [-4.336, -1.533, -1.084], [-8.672, -1.533, -1.084], [-4.336, -7.665, -1.084], [-8.672, -7.665, -1.084], [-6.504, -9.198, -1.084], [-10.84, -9.198, -1.084], [-2.168, -3.066, -1.084], [-6.504, -3.066, -1.084], [-6.504, -10.731, 1.084], [-10.84, -10.731, 1.084], [-2.168, -4.599, 1.084], [-6.504, -4.599, 1.084], [-4.336, -6.132, 1.084], [-8.672, -6.132, 1.084], [0.0, 0.0, 1.084], [-4.336, 0.0, 1.084], [-4.336, -7.665, 3.252], [-8.672, -7.665, 3.252], [-8.672, -1.533, 3.252], [-4.336, -1.533, 3.252], [-2.168, -3.066, 3.252], [-6.504, -3.066, 3.252], [-10.84, -9.198, 3.252], [-6.504, -9.198, 3.252], [-2.168, -4.599, 5.42], [-6.504, -4.599, 5.42], [-10.84, -10.731, 5.42], [-6.504, -10.731, 5.42], [0.0, 0.0, 5.42], [-4.336, 0.0, 5.42], [-8.672, -6.132, 5.42], [-4.336, -6.132, 5.42], [-8.593, -7.729, 7.526], [-2.112, -3.012, 7.55], [-4.333, -1.587, 7.539], [-10.844, -9.134, 7.526], [-6.482, -3.1, 7.629], [-6.436, -9.26, 7.631], [-8.64, -1.473, 7.631], [-4.331, -7.646, 7.638], [-8.444, -6.02, 9.498], [-2.056, -4.706, 9.556], [-4.494, -0.04, 9.628], [-10.894, -10.649, 9.693], [-4.495, -12.124, 9.799], [-4.219, -6.245, 9.941], [-6.33, -4.498, 9.912], [-6.855, -10.601, 10.004], [-4.427, -8.68, 11.68], [-8.767, -1.831, 11.786], [-8.794, -7.142, 11.883], [-10.181, -9.389, 11.962], [-1.575, -4.105, 12.057], [-5.121, -0.974, 12.143], [-5.513, -11.342, 12.301], [-4.889, -4.966, 12.314], [-7.179, -9.242, 13.223], [-2.896, -6.793, 13.329], [-11.569, -11.709, 13.368], [-2.839, -1.906, 13.46], [-7.2, -4.352, 13.71], [-9.383, -5.548, 13.812], [-7.242, -1.924, 13.872], [-5.054, -3.086, 13.876], [-9.381, -10.506, 13.899], [-7.174, -6.764, 13.877], [-2.95, -4.356, 13.934], [-11.596, -9.262, 13.933], [-7.264, -11.717, 13.943], [-5.082, -7.986, 13.99], [-0.724, -0.686, 14.019], [-9.364, -8.088, 14.772], [-9.376, -3.157, 14.816], [-5.105, -10.452, 14.86], [-5.049, -5.589, 14.91], [-5.084, -0.642, 14.96], [-2.191, -5.637, 16.115], [-10.871, -10.518, 16.134], [-6.568, -8.065, 16.138], [-7.904, -0.636, 16.151], [-7.925, -10.448, 16.165], [-3.603, -7.978, 16.161], [-3.593, -3.075, 16.18], [-2.194, -0.729, 16.202], [-6.509, -3.142, 16.192], [-7.949, -5.553, 16.167], [-5.051, -10.485, 17.583], [-5.053, -0.66, 17.652], [-5.048, -5.592, 17.613], [-9.386, -3.142, 17.553], [-9.398, -8.039, 17.539], [-11.556, -9.258, 18.35], [-7.217, -11.705, 18.375], [-2.876, -4.367, 18.355], [-7.231, -1.898, 18.372], [-7.23, -6.81, 18.36], [-5.061, -8.042, 18.369], [-9.396, -10.469, 18.373], [-5.054, -3.131, 18.38], [-0.711, -0.677, 18.368], [-9.398, -5.595, 18.364], [-2.882, -6.823, 19.178], [-7.23, -9.254, 19.17], [-2.867, -1.917, 19.171], [-11.567, -11.694, 19.189], [-7.233, -4.358, 19.162], [-5.764, -6.766, 20.576], [-10.096, -9.216, 20.577], [-5.749, -1.848, 20.556], [-5.75, -11.671, 20.559], [-10.09, -4.314, 20.56], [-4.353, -9.299, 20.571], [-8.693, -11.755, 20.571], [-4.353, -4.406, 20.548], [-8.686, -1.948, 20.559], [-8.695, -6.849, 20.561], [-7.222, -9.258, 21.964], [-11.576, -11.702, 21.968], [-7.219, -4.371, 21.947], [-2.886, -1.902, 21.936], [-2.875, -6.812, 21.976], [-5.052, -8.039, 22.768], [-9.402, -10.482, 22.767], [-5.055, -3.135, 22.728], [-0.722, -0.672, 22.751], [-9.387, -5.589, 22.76], [-7.228, -6.816, 22.777], [-11.561, -9.261, 22.778], [-7.224, -1.896, 22.756], [-7.215, -11.708, 22.761], [-2.885, -4.363, 22.757], [-5.058, -5.58, 23.549], [-9.391, -8.039, 23.584], [-5.052, -0.68, 23.506], [-5.059, -10.488, 23.594], [-9.388, -3.131, 23.51]]}}], "notes_on_the_results": {"notes": ["in all of its cells the two crystals have mixed, so the interface isn't abrupt: the barrier there is that of the mixed layer found, and not of the contact's own crystal and face, and the interface energy includes the heat of that reaction, as far as this thin cell and short search let it go", "the search could add or remove atoms at the chemical potentials given, as if from a reservoir, and the interface energy includes what that gained; had the two crystals been their only source, with pure elements left over, the same cells would give 1.05 J/m², or less if those elements reacted in turn", "the calculated gap is 0.2 to 0.4 eV narrower than the measured one"]}, "run_times": ["structure search with the learned potential PET-MAD, 3 runs (143 to 209 atoms): 917 to 1,410 s each on 16 vCPUs (AMD EPYC).", "r²SCAN relaxation in our DFT code (143 atoms): 191 s on 16 vCPUs (AMD EPYC).", "r²SCAN single point in our DFT code (143 atoms): 734 s on 16 vCPUs (AMD EPYC).", "r²SCAN relaxation in our DFT code, 2 runs (206 to 209 atoms): 322 to 715 s each on 60 vCPUs (AMD EPYC, Intel Xeon).", "r²SCAN single point in our DFT code, 2 runs (206 to 209 atoms): 211 to 226 s each on 60 vCPUs (AMD EPYC, Intel Xeon)."]}